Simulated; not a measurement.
{"formula": "Mn6TiO12", "space_group": "P-1", "property": "refractive index and optical absorption", "method": {"name": "r²SCAN+U by independent particles, moved to HSE06's gap, without excitons, local fields, phonons or spin–orbit coupling", "program": "dft", "known_error": "We have no test on magnets, and in our tests on 54 other crystals with direct gaps over 1.2 eV, it missed the refractive index measured below the gap by 3% on average."}, "notes": ["The onsets share the error of HSE06's gap. In our tests on 44 magnetic insulators of 3d metals, HSE06 missed the measured gap, mostly an edge of absorption, by 0.7 eV on average, and was usually too wide.", "Coordinates of k are in the reciprocal axes of the conventional cell.", "The remaining notes are on the crystal's structure and ground state.", "In our tests on oxides, the gap in r²SCAN with a U missed measured ones by 0.5 eV on average, and was about as often too wide as too narrow.", "r²SCAN+U can choose the wrong magnetic order, or give one to a crystal that really has none.", "With a U, an order of the d orbitals can distort a crystal far more than it really does."], "caution": "Some of these results are doubtful; see the notes after them.", "structure": {"cell": {"a": 5.718, "b": 5.901, "c": 6.039, "alpha": 100.04, "beta": 100.22, "gamma": 101.28}, "sites": [["Mn", "2i", 0.1353, 0.3084, 0.587], ["Mn", "2i", 0.2779, 0.6275, 0.0968], ["Mn", "2i", 0.3856, 0.8522, 0.646], ["Ti", "1a", 0, 0, 0], ["O", "2i", 0.0713, 0.8966, 0.6932], ["O", "2i", 0.1123, 0.3128, 0.9737], ["O", "2i", 0.1716, 0.6141, 0.3905], ["O", "2i", 0.3323, 0.9626, 0.1283], ["O", "2i", 0.3738, 0.5947, 0.7978], ["O", "2i", 0.3987, 0.1652, 0.5585]], "relaxed_in": "r²SCAN+U (U = 1.7 eV on Mn and 1.4 eV on Ti)", "starting_structure": "a calculated one from the Alexandria database"}, "values": {"refractive_index_at_long_wavelengths": 2.63, "electronic_permittivity": 6.89, "refractive_index_at_589_nm": 3.07, "refractive_index_at_589_nm_by_polarisation": {"at 33° from c": 2.94, "at 38° from b": 3.02, "at 45° from a": 3.25}, "birefringence_at_long_wavelengths": 0.203, "birefringence_at_589_nm": 0.313, "abbe_number": null, "onset_of_direct_absorption_at_1_per_μm_eV": 2.03, "onset_above_band_gap_eV": 0.17, "onset_of_direct_absorption_at_10_per_μm_eV": 2.58, "direct_absorption_at_589_nm_per_μm": 2.6, "efficiency_of_an_ideal_solar_cell_0.5_μm_thick_by_direct_absorption_percent": 19.8}, "ground_state": {"method": "r²SCAN+U", "program": "dft", "energy_above_hull_meV_per_atom": 85, "magnetic_order": "ferromagnetic"}, "notes_on_the_results": {"notes": ["Every transition is moved up by 1.16 eV, which makes the least direct gap 2.00 eV, as in HSE06. The band gap in HSE06 is 1.86 eV, and without phonons nothing is absorbed between the two.", "The transition across r²SCAN+U's least direct gap, at a point near k = (0.25, 0.49, −0.27), is weak: its Kane energy 2|p|²/m is 0.02 eV, as a mean over polarisations. No transition at that point up to 3.0 eV higher has a mean Kane energy of 1 eV.", "Some polarisation reaches 1 per μm at 2.01 eV, and at 2.17 eV all of them do, a spread of 0.16 eV. The first polarisation lies at 32° from b and the last at 46° from b, 57° apart.", "Up to 9 eV, the mean ε₂, smoothed by 0.1 eV, has a peak of 6.6 at 5.4 eV.", "Light of 589 nm lies above the direct gap, so the index there is the real part of a complex one, which we haven't tested and which can change fast with the wavelength. The mean index rises by 0.2884 from 656 to 486 nm, for an Abbe number of 7.2, which doesn't count, since the crystal absorbs at or near those wavelengths.", "Sunlight (AM1.5G) offers 18.1 mA/cm² above the band gap of 1.86 eV, of which a film 500 nm thick on a mirror, with no reflection at its front, absorbs 13.8 by direct transitions. With only the radiative loss of a perfect absorber with that gap, a film's efficiency would be 19.8%. That is as uncertain as the absorption near the edge.", "The shift exceeds the gap that it corrects, so the strength of the absorption near the edge is uncertain. Where that absorption is strong, the index is uncertain too, even at long wavelengths. In a magnet one shift for all transitions is crude, and those within an ion's own shell, which colour many such crystals, are missing.", "The remaining notes are on the crystal's structure and ground state.", "The crystal's relaxation began in space group R-3 with 19 atoms in the primitive cell, and didn't keep that symmetry.", "The gap depends on the magnetic order: on the k-points of the final runs in r²SCAN+U, an order with opposed spins at +13.8 meV per Mn has a gap about 0.4 eV wider than the given order's."]}, "run_times": {"this_property": ["HSE06 single point with band energies (19 atoms, 48 k-points, bands at 7 k-points, spin-polarised): 40 s on 16 vCPUs (AMD EPYC).", "r²SCAN+U single point with independent-particle optics (19 atoms, 210 k-points, 105-point k-mesh for the optics, 180 bands, k·p interpolation between the k-points, spin-polarised): 2.6 min on 16 vCPUs (Intel Xeon).", "r²SCAN+U single point with independent-particle optics (19 atoms, 210 k-points, 1 k-point for the optics, 59 empty bands, spin-polarised): 52 s on 16 vCPUs (AMD EPYC).", "Together these used 67 vCPU-minutes."]}}